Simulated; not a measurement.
{"formula": "C12H12Br2CdN2", "space_group": "C2/c", "property": "orbital make-up of the electronic states", "method": {"name": "r²SCAN+rVV10, with Löwdin's projections of the states", "program": "our DFT code", "known_error": "In our tests on 61 crystals, our DFT code and VASP agreed within 0.05 eV on a centre and 1 point on a share nine times in ten, but another choice of orbitals often changes a share by 10 to 60% of itself, and typically moves a centre by 0.1 eV, or by 0.3 for an early metal's d and 0.7 for a metal's p."}, "notes": ["Our DFT code projects the states on free atoms' orbitals, made orthogonal by Löwdin's method, and our own script averages over energy, so counts and shares are approximate.", "A shell's centre is the mean energy of the middle 80% of its filled states, over all its element's atoms, and its marks are the means around their 10% and 90% points. Its count includes its share of the bonds, so a formally empty shell has one too.", "What a shell has below the lowest energy that is counted, as in the 2s bands of N, O and F, is left out, so its count can be short.", "In our tests against measurement (in arXiv:1505.05245 and arXiv:2007.11150), r²SCAN put the d states of Zn and Cd 1.6 to 3.2 eV too high.", "Energies are from the valence-band top, and states are counted down to −12 eV, or −17 for Cd 4d. A shell may have gaps between its marks, so its centre is a mean and needn't be a level. Weight in a distant band can pull a mark far out, and the centre too.", "The shares of the highest filled and the lowest empty state are means over any states that are degenerate with them. Those within 0.3 eV can differ, since a flatter band nearby can outweigh that state.", "The rest of the states lies in shells that aren't named, such as most elements' outer s, or in no orbital, as between the atoms. Most metals' empty p shells aren't projected on, so their neighbours' counts and shares take in part of that weight.", "These states are calculated without spin–orbit coupling, which would split Br 4p.", "The remaining notes are on the crystal's structure and ground state.", "The gap in r²SCAN+rVV10 is typically 20 to 30% too narrow, by our tests."], "structure": {"cell": {"a": 19.199, "b": 9.57, "c": 7.3, "beta": 103.14}, "sites": [["N", "8f", 0.0632, 0.2157, 0.38], ["H", "8f", 0.0484, 0.1334, 0.837], ["H", "8f", 0.146, 0.3256, 0.5443], ["H", "8f", 0.1647, 0.1219, 0.0545], ["H", "8f", 0.2404, 0.0733, 0.8323], ["H", "8f", 0.2425, 0.2755, 0.2885], ["H", "8f", 0.2196, 0.4428, 0.3594], ["Cd", "4e", 0, 0.4162, 0.25], ["C", "8f", 0.0349, 0.0916, 0.3183], ["C", "8f", 0.0709, 0.032, 0.882], ["C", "8f", 0.1271, 0.2214, 0.4991], ["C", "8f", 0.1371, 0.0253, 0.0051], ["C", "8f", 0.1678, 0.1038, 0.5645], ["C", "8f", 0.24, 0.1159, 0.6932], ["Br", "8f", 0.0876, 0.4041, 0.9765]], "relaxed_in": "r²SCAN+rVV10", "starting_structure": "a measured one from the Crystallography Open Database"}, "values": {"filled_shells": {"N 2p": {"electrons_per_atom": 3.5, "centre_eV": -4.01, "lower_mark_eV": -8.8, "upper_mark_eV": -0.9}, "H 1s": {"electrons_per_atom": 0.7, "centre_eV": -5.22, "lower_mark_eV": -9.5, "upper_mark_eV": -2.8}, "Cd 4d": {"electrons_per_atom": 10.0, "centre_eV": -6.52, "lower_mark_eV": -6.8, "upper_mark_eV": -5.8}, "C 2p": {"electrons_per_atom": 2.8, "centre_eV": -4.8, "lower_mark_eV": -9.3, "upper_mark_eV": -1.3}, "Br 4p": {"electrons_per_atom": 5.7, "centre_eV": -0.85, "lower_mark_eV": -2.4, "upper_mark_eV": -0.2}}, "shares_within_0.3_eV_of_the_valence_band_top_percent": {"Br 4p": 64, "C 2p": 22, "N 2p": 7, "Cd 4d": 3, "H 1s": 2, "the rest": 2}, "shares_within_0.3_eV_of_the_conduction_band_bottom_percent": {"C 2p": 69, "N 2p": 24, "H 1s": 3, "the rest": 4}, "shares_of_the_highest_filled_state_percent": {"C 2p": 84, "H 1s": 5, "N 2p": 5, "Br 4p": 5, "the rest": 1}, "shares_of_the_lowest_empty_state_percent": {"C 2p": 70, "N 2p": 23, "H 1s": 4, "the rest": 3}}, "ground_state": {"method": "r²SCAN+rVV10", "program": "our DFT code", "energy_above_hull_meV_per_atom": 150, "magnetic_order": "none"}, "run_times": {"this_property": ["Our DFT code, r²SCAN+rVV10 single point with density of states (58 atoms, 36 k-points, 392-point k-mesh for the density of states): 1.9 min on 16 vCPUs (AMD EPYC)."]}}